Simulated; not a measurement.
{"formula": "LaGdZn2As2O2", "space_group": "P4mm", "property": "magnetic ground state among collinear orders", "method": {"name": "r²SCAN", "program": "dft", "known_error": "On compounds whose moments are Gd's in our tests, it told rightly whether a magnet has a net moment or is an antiferromagnet in 74 of 88, and gave a net moment to 14 of the 68 antiferromagnets. Its competing phases and elements may have used any of our builds. Put on one zero, their energies agreed within 0.13 meV per atom in nine of ten, but about one magnetic run in fifty ended in another state."}, "notes": ["The moments are spins alone, and a site's is that within a sphere whose radius is about 0.4 of its atom's shortest bond."], "caution": "Some of these results are doubtful; see the notes after them.", "structure": {"cell": {"a": 4.029, "c": 9.021}, "sites": [["La", "1a", 0, 0, 0], ["Gd", "1b", 0.5, 0.5, 0.2599], ["Zn", "2c", 0.5, 0, 0.6297], ["As", "1a", 0, 0, 0.457], ["As", "1b", 0.5, 0.5, 0.8033], ["O", "2c", 0.5, 0, 0.1397]], "relaxed_in": "r²SCAN", "starting_structure": "a calculated one from the Open Quantum Materials Database"}, "values": {"magnetic_order": "antiferromagnetic", "kind_of_order_is_decided_in_this_method": true, "net_moment_μB_per_formula_unit": 0.0, "site_moments_μB": {"Gd": [6.86, -6.86]}, "list_of_orders": [{"order": "the ground state's order (spins opposed in all of the Gd–Gd pairs at 4.03 Å and none at 9.02 Å)", "energy_meV_per_magnetic_atom": -1.9}, {"order": "spins opposed in all of the Gd–Gd pairs at 4.03 Å and all at 9.02 Å", "energy_meV_per_magnetic_atom": -1.9}, {"order": "spins opposed in half of the Gd–Gd pairs at 4.03 Å and all at 9.02 Å", "energy_meV_per_magnetic_atom": -0.9}, {"order": "spins opposed in half of the Gd–Gd pairs at 4.03 Å and none at 9.02 Å", "energy_meV_per_magnetic_atom": -0.9}, {"order": "parallel spins", "energy_meV_per_magnetic_atom": 0}]}, "ground_state": {"method": "r²SCAN", "program": "dft", "energy_above_hull_meV_per_atom": 6}, "notes_on_the_results": {"notes": ["By their coarse meshes of k-points, the list's energies can be several meV off.", "Spins are opposed in all of the Gd–Gd pairs at 4.03 Å and in none at 5.70 Å. The spins form alternating (110) layers, 2.8 Å apart.", "This is the lowest state found from six collinear starts. The list's distances and energies, per Gd, are from rougher runs with fewer k-points, on the structure relaxed from parallel spins. With the full k-points, and relaxed only where that promised a gain, this state lies 1.9 meV per Gd below parallel spins. Relaxing this order promised next to no gain, so its structure is the one to which the parallel start relaxed. The list leaves out further states, from 0.0 up.", "At its size, the gap in r²SCAN is typically 20 to 40% too narrow, by our tests, and can be under half the real one."]}}